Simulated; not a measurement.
{"formula": "RaSrBiAt", "space_group": "R3m", "property": "Bader charges", "method": {"name": "r²SCAN+rVV10, with Bader's analysis of the density", "program": "our DFT code", "known_error": "In our tests on over 100 crystals, our DFT code's and VASP's mean charges of an element differed by 0.01 e in the median, and by about 0.3 e at most, in perchlorates, where our DFT code's match a calculation with all the electrons."}, "notes": ["A Bader charge is not an oxidation state: in a salt it's usually smaller, and in an alloy it also counts how the atoms share the space.", "Our own script averages the atoms' charges, and gives any maximum of the density on a bond between two like atoms of a non-metal or metalloid to those atoms.", "The values leave out spin–orbit coupling.", "The remaining notes are on the crystal's structure and ground state.", "Nearly all the compounds of At and Ra from which the hull is built are copies of like elements' compounds, so a missing competing phase is likelier than usual.", "Spin–orbit coupling, left out unless a result names it, is strong in At. In our r²SCAN tests it raised four astatides' formation energies by 0.2 eV per At atom, lowered KAtF₄'s by as much, and narrowed the astatides' gaps by up to 0.9 eV.", "The ground state's two gaps alone don't show whether spin–orbit coupling has inverted the bands.", "Without spin–orbit coupling, the gap in r²SCAN+rVV10 of a compound of Pb, Bi or Po can be far wider than the real one, as it is in PbTe and Bi₂Te₃.", "With spin–orbit coupling a gap in r²SCAN+rVV10 is usually too narrow, unless the bands are inverted, so it needn't be nearer the real one than the gap without."], "values": {"mean_charges_e": {"Ra": 1.34, "Sr": 1.43, "Bi": -1.91, "At": -0.86}, "mean_basin_volumes_Å3": {"Ra": 36.8, "Sr": 23.1, "Bi": 63.0, "At": 63.3}}, "structure": {"cell": {"a": 5.093, "c": 24.869}, "sites": [["Ra", "3a", 0, 0, 0], ["Sr", "3a", 0, 0, 0.4756], ["Bi", "3a", 0, 0, 0.7454], ["At", "3a", 0, 0, 0.2321]], "relaxed_in": "r²SCAN+rVV10", "starting_structure": "a guess, made by putting other elements into another crystal's structure, with its cell estimated from like compounds, by learned potentials and a fit to DFT's volumes"}, "ground_state": {"method": "r²SCAN+rVV10", "program": "our DFT code", "energy_above_hull_meV_per_atom": 18, "magnetic_order": "none"}, "run_times": {"this_property": ["Our DFT code, r²SCAN+rVV10 single point with Bader charges (4 atoms, 242 k-points): 23 s on 4 vCPUs (AMD EPYC)."]}}